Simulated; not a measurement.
{"formula": "Y6MgIn5", "space_group": "Cmmm", "property": "surface energy and work function", "of": {"face": "(0 0 1)", "terminations": ["3 Y, with 3 In at 1.88 Å beneath it as cut", "MgIn2, with 3 Y at 1.89 Å beneath it as cut"]}, "method": {"name": "r²SCAN on a slab", "program": "dft", "known_error": "In our r²SCAN tests, work functions were 0.2 eV too low on average and up to 0.7 (37 faces of 16 crystals), and five elements' mean surface energies within 21% of measurement; compounds' are untested."}, "notes": ["The surface stress is rough: in our test on one face of a metal, it went from 0.8 to 1.9 N/m with the mesh and the thickness.", "The cut breaks 19.0 Y–In (3.18 to 3.32 Å), 9.5 Y–Mg (3.27 to 3.28 Å) and 4.7 Y–Y (3.74 Å) bonds per nm², for the two new faces together.", "The slab's two sides differ, so its energy and stress are their means, and any pair of numbers is in the order of the terminations.", "The slab is bare and stoichiometric. A learned potential (PET-OMat) chose its cut and starting positions, from which r²SCAN relaxed it, with its middle held. A reconstruction may have been missed, and no other thickness was tried."], "values": {"mean_surface_energy_J_per_m2": 1.2, "work_function_eV": [3.3, 3.7], "mean_tensile_surface_stress_averaged_over_directions_N_per_m": 1.1, "outer_atoms_move_out_from_slab_middle_A": [{"Y": -0.05}, {"Mg": 0.14, "In": -0.14}]}, "structure": {"cell": {"a": 5.293, "b": 15.945, "c": 7.53}, "sites": [["Y", "4k", 0, 0, 0.2555], ["Y", "8n", 0, 0.331, 0.2484], ["Mg", "2b", 0.5, 0, 0], ["In", "2c", 0.5, 0, 0.5], ["In", "4i", 0, 0.1589, 0], ["In", "4j", 0, 0.1663, 0.5]], "relaxed_in": "r²SCAN", "starting_structure": "a calculated one from the Alexandria database", "slab": {"atoms": 24, "thickness_A": 15.1, "surface_cell": {"a": 5.29, "b": 8.4, "gamma": 108.4}}}, "ground_state": {"method": "r²SCAN", "program": "dft", "energy_above_hull_meV_per_atom": 31, "magnetic_order": "none"}, "notes_on_the_results": {"notes": ["Another cut of this face gives 1.15 J/m²."]}, "run_times": {"this_property": ["The learned potential PET-OMat, first guess at the structure, which DFT may not use (12 atoms): 7 s on 4 vCPUs (Intel Xeon).", "The learned potential PET-OMat, screening and relaxations of candidate slabs, 3 runs (at most 112 atoms): from 31 s (1 face) to 3.4 min (14 faces) on 16 vCPUs, summing to 4.7 min.", "r²SCAN relaxation in a fixed cell, 4 runs (cell with vacuum): from 49 s (24 atoms, 35 k-points, 6 steps) to 2.5 min (48 atoms, 21 k-points, 4 steps) on 16 vCPUs (Intel Xeon), summing to 6.0 min.", "r²SCAN single point, 8 runs: from 25 s (12 atoms, 1,089 k-points) to 2.8 min (12 atoms, 800 k-points) on 16 vCPUs (Intel Xeon), summing to 10 min.", "Together these used 5.6 vCPU-hours.", "These runs were for 4 cuts of its faces together."]}}